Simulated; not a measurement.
{"title": "The residual resistivity of TiSi2 (C54) with F on sites of Si, 11.9 for each 100 of all its sites, which is 18% of its Si sites", "composition, at.%": {"Ti": 33.3, "Si": 54.8, "F": 11.9}, "the perfect crystal": "TiSi2 (C54), Fddd (70)", "series": ["The residual resistivity of TiSi2 (C54) with F on sites of Si", "The residual resistivity of TiSi2 (C54) with defects, about 12 for each 100 of all the crystal's sites", "The residual resistivity of silicides with F on sites of Si, about 12 for each 100 of all the crystal's sites"], "method": "The Kubo–Greenwood formula, summed by our own script on the levels and velocities of plane-wave PAW DFT in VASP 6.6.1, in r²SCAN, PBEsol and LDA, all on structures that PBEsol relaxed at 520 eV on 2×2×2 k-points. Each method has one self-consistent run on each cell, on 8 other inequivalent k-points, at 400 eV, with a Gaussian smearing of 0.1 eV and the PBE PAW datasets F, Si and Ti_pv. The runs have no spin, and no moments were tried. A periodic cell conducts perfectly by itself, so each one's conductivity, as a mean over directions, was summed with an added scattering rate η of 0.1 to 0.5 eV (a Lorentzian's half width), and fitted to 1/(ρ + aη) + cη. The result is the cells' mean ρ, and the extrapolation is our own. The atoms are at rest, so it leaves out phonons, as well as grain boundaries, surfaces, spin–orbit coupling and localisation beyond the cell.", "structures found by": "Three supercells of different shapes each had 70 Ti and 140 Si sites. In each, 25 random Si atoms were replaced by F. Each cell was shaken and relaxed on the learned potential PET-MAD, and PBEsol then relaxed its atoms and its cell. The disorder is frozen in, and wasn't annealed. We didn't calculate whether the crystal would hold so much, or would hold it in this form, so a real film may instead have other defects, clusters or a second phase.", "our tests": "We compared about 680 of our results with about 3 defects for each 100 sites, in PBEsol, with the dilute limit by another method and program, which they needn't match exactly. In hosts with ample carriers, about 530 defects with no spin gave a median of 0.99 times that limit, with four fifths between 0.78 and 1.22 times, and all between 0.3 and 2.5. Another 70 weak scatterers, whose limit is under 5 µΩ·cm, gave 0.8 to 2.3 times, and 34 that were run with spin 0.2 to 1.9. In semimetals and other hosts with few carriers, 46 gave 0.1 to 3.3 times. That leaves out the cases that we call unresolved and ten whose guests lay in another place, and no larger amount was compared. The functionals share these errors, so their spread is no bound on them.", "lab check": "This method narrowly passed its lab check on crystals. r²SCAN (or PBEsol, for three with moments) was off by a factor of 1.32 on average, where our limit for passing is 1.35, against the measured residual resistivities of 21 crystals with 2 to 26% of vacancies or solutes. It gave 0.6 to 1.3 times the measured value, but 3.5 times for one nitride whose perfect crystal is unstable. It put in the right order all ten pairs that differ only in amount, and whose measured values differ by over 20%. None had interstitials or exchanged atoms, and none was of NiAl, TiN, Ru, Mo, Rh or Ir.", "doubts": ["Some of these results are doubtful; see the notes after them."], "results": {"r²SCAN": {"the residual resistivity, in µΩ·cm": 188, "the same from each cell alone, µΩ·cm": [197, 171, 196], "the same from η of 0.2 to 0.6 eV, µΩ·cm": 189, "the same for the perfect crystal, which should give zero, µΩ·cm": 1.1, "states at the Fermi level, per eV and atom": 0.44, "the perfect crystal's states there": 0.36}, "PBEsol": {"the residual resistivity, in µΩ·cm": 182, "the same from each cell alone, µΩ·cm": [189, 168, 188], "the same from η of 0.2 to 0.6 eV, µΩ·cm": 183, "the same for the perfect crystal, which should give zero, µΩ·cm": 1.4, "states at the Fermi level, per eV and atom": 0.49, "the perfect crystal's states there": 0.39}, "LDA": {"the residual resistivity, in µΩ·cm": 182, "the same from each cell alone, µΩ·cm": [190, 169, 188], "the same from η of 0.2 to 0.6 eV, µΩ·cm": 183, "the same for the perfect crystal, which should give zero, µΩ·cm": 1.4, "states at the Fermi level, per eV and atom": 0.49, "the perfect crystal's states there": 0.4}}, "the methods' range, as % of their mean": 3, "the resistivity over the number of defects for each 100 of all the sites, µΩ·cm": {"r²SCAN": 16, "PBEsol": 15, "LDA": 15}, "each element's rough share of the states at the Fermi level within the atoms' spheres, in r²SCAN, %": {"Ti": 82, "Si": 16, "F": 3}, "the relaxed cells, in PBEsol": {"density, g/cm³": 4.0, "the perfect crystal's density, g/cm³": 4.18, "swelling over the perfect crystal with as many sites, % by volume (unsure by 0.5 points or more)": 1.3, "the largest principal strain of any cell against the perfect crystal, at equal volumes, % (unsure by up to 2 points)": 1.7, "rms move of the atoms from their sites, Å": 0.4, "shortest and typical distance from an atom of the first element to the nearest of the second, Å": {"F–F": [2.28, 2.48], "F–Ti": [1.89, 2.01], "F–Si": [1.8, 2.66], "Ti–Ti": [2.78, 3.05], "Ti–Si": [2.43, 2.54], "Si–Si": [2.28, 2.47]}}, "the first cell": {"vectors, Å": [[-4.74, -12.156, 4.255], [4.668, 4.091, 12.794], [-12.086, 8.247, 4.402]], "atoms, Å": [["F", -1.7, 0.72, 6.78], ["F", -3.01, -7.16, 10.33], ["F", -1.32, -3.83, 10.65], ["F", 1.18, -0.25, 14.8], ["F", -6.33, 3.89, 6.56], ["F", -9.28, -5.13, 12.95], ["F", -8.42, -4.28, 10.78], ["F", -5.04, -2.18, 13.29], ["F", -3.03, 0.44, 10.38], ["F", -7.22, -1.61, 4.34], ["F", -8.44, -8.33, 6.48], ["F", -8.0, 1.12, 10.24], ["F", -6.05, 0.16, 14.97], ["F", -4.19, 4.36, 15.4], ["F", -6.91, 2.71, 8.67], ["F", -13.44, 1.17, 11.31], ["F", -10.54, 5.44, 10.53], ["F", 0.34, -0.22, 6.13], ["F", -7.89, 9.25, 13.55], ["F", -10.74, 1.06, 14.67], ["F", -9.57, 7.03, 17.3], ["F", -8.76, 7.54, 15.15], ["F", -11.37, 6.88, 4.71], ["F", -9.38, 5.93, 3.98], ["F", -12.73, -0.75, 6.72], ["Si", -15.58, -3.09, 10.75], ["Si", -3.57, -8.81, 6.42], ["Si", -14.46, -2.53, 12.9], ["Si", -2.53, -5.07, 8.48], ["Si", -3.6, -3.41, 6.36], ["Si", -3.82, -0.78, 6.36], ["Si", -2.54, -2.6, 8.42], ["Si", -2.49, 2.84, 8.55], ["Si", -1.11, 3.58, 6.27], ["Si", 0.12, 1.26, 8.74], ["Si", -4.93, -5.29, 12.8], ["Si", -3.87, -4.53, 10.76], ["Si", -2.44, -6.64, 12.93], ["Si", -2.41, -1.19, 12.81], ["Si", -0.9, -1.06, 10.88], ["Si", -0.02, -2.69, 12.85], ["Si", -0.1, 2.75, 12.74], ["Si", 1.07, 0.86, 10.86], ["Si", 1.08, 3.45, 10.66], ["Si", 2.49, 1.73, 12.83], ["Si", -2.4, -5.25, 16.94], ["Si", -1.21, -7.38, 14.92], ["Si", -1.22, -4.7, 14.89], ["Si", -4.73, -10.8, 4.2], ["Si", -4.88, -5.35, 4.4], ["Si", 1.19, -3.35, 14.91], ["Si", -2.29, -6.76, 4.1], ["Si", -2.46, -1.22, 4.24], ["Si", -1.1, -3.23, 2.04], ["Si", -1.35, -0.67, 2.1], ["Si", -12.37, 5.46, 8.65], ["Si", -4.79, -9.44, 8.53], ["Si", -6.01, 0.81, 6.41], ["Si", -4.73, 1.26, 8.44], ["Si", -3.65, 4.69, 6.42], ["Si", -2.44, 5.35, 8.52], ["Si", -7.51, -0.99, 12.76], ["Si", -5.95, -3.16, 10.72], ["Si", -5.97, -0.69, 10.78], ["Si", -4.83, 2.65, 12.76], ["Si", -3.79, 3.42, 10.56], ["Si", -2.59, 1.37, 12.94], ["Si", -2.61, 6.76, 12.83], ["Si", -1.32, 4.8, 10.67], ["Si", -6.14, -4.67, 14.92], ["Si", -0.18, 5.49, 12.84], ["Si", -4.87, -1.23, 17.13], ["Si", -3.55, -3.36, 15.04], ["Si", -3.51, -0.59, 15.09], ["Si", -2.47, -2.63, 17.11], ["Si", -1.37, 0.85, 14.99], ["Si", -1.24, 3.47, 14.74], ["Si", -4.76, -2.74, 4.29], ["Si", -4.97, 2.61, 4.51], ["Si", -3.65, 0.8, 2.1], ["Si", -2.45, 1.39, 4.09], ["Si", -7.22, -5.36, 8.42], ["Si", -5.88, -7.38, 6.41], ["Si", -6.06, -4.67, 6.41], ["Si", -4.89, -6.74, 8.53], ["Si", -4.94, -1.28, 8.51], ["Si", -8.74, 4.95, 6.59], ["Si", -13.22, -4.66, 10.7], ["Si", -7.44, 5.58, 8.68], ["Si", -12.08, -1.11, 12.9], ["Si", -10.91, -3.22, 10.76], ["Si", -10.77, -0.55, 10.72], ["Si", -9.76, -2.45, 12.85], ["Si", -9.87, 3.04, 12.79], ["Si", -8.72, 3.35, 10.76], ["Si", -7.36, 1.47, 12.94], ["Si", -7.18, 6.68, 12.91], ["Si", -6.13, 4.9, 10.64], ["Si", -6.28, 7.5, 10.86], ["Si", -4.88, 5.35, 12.68], ["Si", -9.88, -1.36, 17.12], ["Si", -8.49, -3.25, 14.98], ["Si", -8.63, -0.75, 15.03], ["Si", -7.31, -2.69, 17.11], ["Si", -7.28, 2.71, 16.94], ["Si", -6.3, 2.87, 14.78], ["Si", -5.02, 1.4, 17.22], ["Si", -9.67, 2.88, 4.37], ["Si", -3.74, 7.43, 15.1], ["Si", -7.23, 1.48, 4.5], ["Si", -11.81, -5.25, 8.62], ["Si", -10.9, -7.34, 6.49], ["Si", -10.74, -4.69, 6.48], ["Si", -9.56, -6.64, 8.67], ["Si", -9.6, -1.21, 8.65], ["Si", -8.5, -3.27, 6.52], ["Si", -8.48, -0.47, 6.62], ["Si", -7.18, -2.67, 8.57], ["Si", -1.11, -4.35, 6.34], ["Si", -12.1, 1.61, 13.28], ["Si", 0.16, -1.33, 8.75], ["Si", -9.79, 5.55, 13.13], ["Si", 2.2, 3.0, 8.44], ["Si", -8.7, 8.75, 10.75], ["Si", -13.22, -0.91, 15.09], ["Si", 0.0, -5.35, 12.78], ["Si", -10.85, 3.72, 15.16], ["Si", -9.6, 1.42, 17.36], ["Si", -8.41, 4.69, 15.05], ["Si", -7.28, 5.32, 17.17], ["Si", -6.09, 8.58, 15.1], ["Si", -10.94, -0.46, 19.09], ["Si", -14.48, -1.04, 8.76], ["Si", -8.47, 0.7, 19.32], ["Si", -12.02, -2.69, 8.66], ["Si", -12.22, 2.91, 8.63], ["Si", -10.75, 1.01, 6.5], ["Si", -10.94, 3.6, 6.4], ["Si", -9.89, 1.69, 8.67], ["Si", -9.6, 7.06, 8.53], ["Ti", -1.49, -5.88, 10.72], ["Ti", -2.37, -7.95, 8.59], ["Ti", -1.38, 1.97, 10.69], ["Ti", -2.4, 0.0, 8.54], ["Ti", -3.73, -5.99, 14.94], ["Ti", -0.14, 4.1, 8.52], ["Ti", -1.29, -1.98, 14.97], ["Ti", -2.33, -3.96, 12.71], ["Ti", -3.64, -2.04, 2.12], ["Ti", 0.04, 0.04, 13.06], ["Ti", -5.88, -10.14, 6.29], ["Ti", 2.2, 4.27, 12.77], ["Ti", -3.48, -6.12, 6.41], ["Ti", -4.75, -8.06, 4.25], ["Ti", -1.21, -1.67, 6.42], ["Ti", -2.56, -4.07, 4.07], ["Ti", 1.07, 1.82, 6.4], ["Ti", -0.02, -0.01, 4.18], ["Ti", -3.81, 6.19, 10.53], ["Ti", -5.18, 3.86, 8.4], ["Ti", -6.15, -1.9, 14.95], ["Ti", -7.56, -4.13, 12.73], ["Ti", -3.59, 2.26, 15.13], ["Ti", -5.0, -0.05, 13.12], ["Ti", -1.43, 6.11, 15.02], ["Ti", -2.56, 4.07, 12.7], ["Ti", -8.44, -6.18, 6.42], ["Ti", -4.87, -4.01, 17.17], ["Ti", -6.15, -1.92, 6.31], ["Ti", -7.23, -3.84, 4.38], ["Ti", -3.4, 1.94, 6.38], ["Ti", -4.88, 0.02, 4.21], ["Ti", -6.16, -5.92, 10.65], ["Ti", -7.32, -8.12, 8.39], ["Ti", -3.64, -1.79, 10.6], ["Ti", -4.88, -3.99, 8.51], ["Ti", -10.93, -2.09, 14.96], ["Ti", -12.09, -3.89, 12.85], ["Ti", -8.81, 2.05, 14.98], ["Ti", -9.8, 0.25, 12.96], ["Ti", -5.91, 5.77, 14.99], ["Ti", -7.37, 4.09, 12.76], ["Ti", -8.55, -1.98, 19.26], ["Ti", -4.89, 8.1, 12.89], ["Ti", -10.9, -1.81, 6.55], ["Ti", -7.29, 0.05, 17.08], ["Ti", -8.48, 2.29, 6.6], ["Ti", -4.98, 4.14, 17.22], ["Ti", -6.15, 6.07, 6.52], ["Ti", -7.15, 4.11, 4.5], ["Ti", -8.44, -2.1, 10.73], ["Ti", -9.54, -3.97, 8.72], ["Ti", -6.25, 2.15, 10.64], ["Ti", -7.2, 0.19, 8.66], ["Ti", -10.51, 6.42, 15.42], ["Ti", -0.18, -3.96, 8.76], ["Ti", -8.6, 10.41, 14.98], ["Ti", -9.59, 8.19, 13.24], ["Ti", -10.94, 2.2, 19.34], ["Ti", -12.16, 0.26, 17.08], ["Ti", -13.3, 2.32, 6.31], ["Ti", -9.62, 4.02, 17.28], ["Ti", -10.98, 6.33, 6.54], ["Ti", -7.72, 7.98, 17.0], ["Ti", -13.2, -1.86, 10.77], ["Ti", -14.46, -4.12, 8.58], ["Ti", -11.28, 2.04, 10.88], ["Ti", -12.05, 0.09, 8.49], ["Ti", -8.66, 6.09, 10.84], ["Ti", -9.96, 4.37, 8.8]]}, "notes_on_the_results": {"doubts": ["In the relaxation up to 12% of a cell's atoms on sites moved by over 0.6 Å, so the lattice has partly rebuilt itself, and the name says only how it began."]}, "run_times": ["relaxations with the learned potential PET-MAD, and not DFT, 4 runs (210 atoms): 32 to 138 s each on 4 vCPUs (Intel Xeon).", "PBEsol relaxation, in VASP, 8 runs (210 atoms): 850 to 10,473 s each on 32 vCPUs (AMD EPYC, Intel Xeon).", "r²SCAN single point with optical matrix elements, in VASP, 6 runs (210 atoms): 1,376 to 5,076 s each on 32 vCPUs (AMD EPYC, Intel Xeon).", "PBEsol single point with optical matrix elements, in VASP, 6 runs (210 atoms): 994 to 3,109 s each on 32 vCPUs (AMD EPYC, Intel Xeon).", "LDA single point with optical matrix elements, in VASP, 6 runs (210 atoms): 929 to 2,317 s each on 32 vCPUs (AMD EPYC, Intel Xeon)."]}